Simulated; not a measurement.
{"formula": "BaTaF7", "space_group": "Pa-3", "property": "point defect", "of": {"defect": "Y on Ba's site", "site": ["Ba", "4b", 0.5, 0.5, 0.5]}, "method": {"name": "r²SCAN supercell at one k-point, searched from several starting structures in PBEsol, relaxed in VASP, given its energies by single points in our DFT code, corrected for its size, and set against HSE06's band edges", "program": "VASP 6.6.1 for the supercells' structures, with our DFT code for their energies, our DFT code for the band edges and the permittivity, and pydefect 0.10.1 for the correction", "known_error": "Twenty donors' levels were 0.15 eV from measured ones on average, but the seven deeper than 0.1 eV were 0.4 off and the worst 1.4; formation energies were 0.5 eV off for Schottky and Frenkel pairs, nearly all in halides, and a like calculation of neutral oxygen vacancies was 0.8 eV off. All those tests but the oxygen vacancies' had VASP's energies for the supercells, and not our DFT code's. The cells weren't relaxed again in our DFT code, which would usually change the energies only slightly. A capture's relaxation and emission peak are more sensitive to that."}, "notes": ["Only the nearest neighbours are listed, so longer bonds may be left out. Where Y has a partly filled d shell, its levels are less sure, since r²SCAN misplaces such a shell. HSE06 often makes so wide a gap too narrow, by a few tenths of an eV or, in the widest, by over 2 eV, so levels may lie further from one edge or both than is given, and one just inside the true gap may be missed. The edges' error also passes into the formation energies of charged states, and of those with a shallow or localised carrier.", "The remaining notes are on the crystal's structure and ground state.", "The gap of a halide in r²SCAN is typically 25 to 35% too narrow, by our tests."], "caution": "Some of these results are doubtful; see the notes after them.", "structure": {"cell": {"a": 9.908}, "sites": [["Ba", "4a", 0, 0, 0], ["Ba", "4b", 0.5, 0.5, 0.5], ["Ta", "8c", 0.2234, 0.2234, 0.2234], ["F", "8c", 0.3358, 0.3358, 0.3358], ["F", "24d", 0.0529, 0.1178, 0.2561], ["F", "24d", 0.1008, 0.1348, 0.7747]], "relaxed_in": "r²SCAN", "starting_structure": "a calculated one from the Materials Project"}, "values": {"host_band_gap_eV": 8.06, "stable_charges": [1, 0], "further_charges_may_be_stable": true, "transition_levels": [{"charges": "+1/0", "above_valence_band_eV": 6.3, "below_conduction_band_eV": 1.76, "kind": "electron localised at the defect"}], "formation_energy_with_fermi_level_at_valence_band_top_eV": {"+1": -5.17, "0": 1.13}, "formation_energy_with_fermi_level_in_mid_gap_eV": -1.14, "growth_for_these_energies": {"favours_the_defect": "most", "chemical_potentials_from_elements_at_0_K_eV": {"Y": -5.51, "Ba": -5.56}, "in_equilibrium_with": ["solid TaF₅ from the Materials Project", "solid Ta₂F₅ (structure by analogy)", "solid YF₃ from the Materials Project"]}, "unpaired_electrons": {"+1": 0, "0": 1}, "capture_of_a_carrier": {"charge_before": 0, "captures": "hole", "zero_phonon_line_eV": 6.3, "relaxation_energy_eV": 1.25, "mean_phonon_energy_meV": 63, "huang_rhys_factor": 19.9, "classical_barrier_to_nonradiative_capture_eV": 5.08, "emission_peak_if_radiative_eV": 5.04, "emission_width_at_300_K_eV": 0.72}}, "ground_state": {"method": "r²SCAN", "program": "our DFT code", "energy_above_hull_meV_per_atom": 0, "magnetic_order": "none"}, "notes_on_the_results": {"notes": ["Charges from +1 to −1 were calculated, in a supercell of 72 atoms whose images lie 9.9 Å apart. There, at one mean-value k-point, away from Γ, VASP relaxed eleven defect structures with PBEsol, and then, with r²SCAN, the best at each charge that the defect held. A relaxation stops, often at its first step in the second functional, once it is predicted to gain under 4 meV more in the first or 8 meV in the second, and that gain is counted. One that runs out of steps may have up to 50 meV left. The size correction (after Kumagai and Oba) uses a static permittivity of 10.0. Of two sites it is on the one that is lowest at a charge of +1, by 0.42 eV in PBEsol. Its other charges were started only there, and on another site its levels may differ.", "Aligned by the mean electrostatic potential, HSE06's valence-band top lies 1.09 eV below r²SCAN's, and its conduction-band bottom 0.48 eV above r²SCAN's, whose gap is 6.49 eV with the supercell's settings. These values leave out spin–orbit coupling, which narrows the ground state's gap by 0.06 eV. Unless it is said below, a deep level stays put while those edges move, so its depth changes by that edge's shift.", "The formation energies and levels are from single points in our DFT code with r²SCAN, at the same k-point, on the structures that VASP relaxed: the perfect cell's and the defect's at a charge of +1, and also as the trapped electron distorts it. The elements' energies are our DFT code's too, as the chemical potentials are. The structures, the spins, the orbitals that decide which states count and the relaxation that follows a capture are VASP's. So are r²SCAN's own gap and band edges above, and the energy by which the perfect crystal traps a carrier, which therefore compares only roughly with the energies here.", "At the level (+1/0) the electron is localised on a single Ta (one with 7 F neighbours). Its energy is taken from the orbital that it fills, in the distorted cell with that orbital empty, since r²SCAN would spread it out, and moves with the conduction-band bottom from r²SCAN to HSE06. It isn't known whether the defect can turn negative, since no starting structure put a second electron into the first one's distortion.", "At a charge of +1, it has 10 F at 2.27 to 3.09 Å, where Ba had 14 F at 2.73 to 3.19 Å (of which 4 F are now 3.28 to 3.56 Å away), and lies 0.4 Å off the site. At a charge of 0 the defect has the localised electron. 82% of its orbital is on one Ta. The Ta's 7 bonds to F, of 1.91 to 2.06 Å, lengthen by between 0.06 and 0.13 Å.", "At a charge of 0 the defect can capture a hole from the valence-band top, which frees 6.30 eV. The atoms then move, by 2.8 amu^½ Å in mass-weighted distance, and give 1.25 eV to phonons, so the emission peaks at 5.04 eV. Of that relaxation, 0.45 eV is the correction for the cell's size, mostly for the ions' polarisation beyond it. The motion and its forces are only those within the cell. By the forces that set off that motion, the phonons' mean energy is 63 meV, and so the Huang–Rhys factor is 20. That makes the band 0.66 eV wide at half its height in the cold, and 0.72 eV at 300 K. The two states' parabolas cross 5.1 eV up, which is the classical barrier to capture without light. Any error in HSE06's gap passes into these energies. Stiff modes rule the phonons' mean energy, so the Huang–Rhys factor is a lower bound. The hole is taken from its band's edge, though by this method it first traps itself in this crystal, by 1.89 eV, which would lower the zero-phonon line by as much. In our tests in GaN, this method's emission peaks were 0.15 to 0.9 eV too low.", "At a charge of −1 the extra electrons spread widely from each of the search's usual starting structures that settled in PBEsol, whose conduction band lies too low. A DX centre isn't ruled out.", "By this method an electron also traps itself in the perfect crystal, by 1.36 eV, so no more than the rest of its depth binds it to the defect.", "F₂ is taken as no richer than at 1000 K and 1 bar, and all else is at 0 K. With the Fermi level less than 5.17 eV above the valence-band top its energy is below zero, so it would form until it had pushed the Fermi level back.", "The remaining notes are on the crystal's structure and ground state.", "Learned potentials relaxed some other structures of this formula and put them higher, and DFT didn't calculate them, so one may still be lower."]}, "run_times": {"this_property": ["Our DFT code, r²SCAN single point (72 atoms, 3×3×3 k-mesh): 11 s on 16 vCPUs (AMD EPYC).", "Our DFT code, HSE06 single point with band energies (72 atoms, 2×2×2 k-mesh, bands at 2 k-points): 5.7 min on 32 vCPUs (AMD EPYC).", "Our DFT code, r²SCAN single point with band energies (72 atoms, 3×3×3 k-mesh, bands at 4 k-points): 15 s on 16 vCPUs (AMD EPYC).", "Our DFT code, r²SCAN DFPT Γ-point phonons, permittivity and Born charges with their ground state (72 atoms, 3×3×3 k-mesh, further k-points of its own for the field's response): 5.8 min on 16 vCPUs (AMD EPYC).", "pydefect, finite-size charge corrections, 17 runs: 2 to 5 s each on 4 vCPUs, summing to 47 s.", "Our DFT code, r²SCAN single point, 3 runs (72 atoms, 1 k-point): from 15 s to 47 s (both of those: charged cell) on 4 vCPUs (Intel Xeon), summing to 1.8 min.", "Our DFT code, r²SCAN single point with band energies (72 atoms, 3×3×3 k-mesh, bands at 11 k-points): 3.0 min on 4 vCPUs (Intel Xeon).", "Its runs, timed or not, include those on the perfect crystal, and any on an element, but not those behind its hull of competing phases."]}}